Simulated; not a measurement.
{"formula": "VO2", "space_group": "P4_2/mnm", "property": "band gap", "method": {"name": "HSE06, without phonons or spin–orbit coupling", "program": "dft", "known_error": "In our tests on seven magnetic oxides of Ti or V, HSE06's gap was 0.9 to 2.2 eV wider than the measured one."}, "notes": ["HSE06 can hold up moments and open a false gap in a compound that is really a metal, as many with one d electron or a mixed valence are.", "The remaining notes are on the crystal's structure and ground state.", "A measured crystal that otherwise matches it is reported with a distortion to a lower symmetry, which the calculated one lacks.", "r²SCAN+U can choose the wrong magnetic order, or give one to a crystal that really has none.", "A U can give moments to a compound with one d electron that really has none, as it does the metal SrVO₃, and VO₂, whose ions really pair."], "caution": "The crystal's structure or ground state is in some doubt; see the notes after the results.", "structure": {"cell": {"a": 4.448, "c": 2.997}, "sites": [["V", "2a", 0, 0, 0], ["O", "4f", 0.2985, 0.2985, 0]], "relaxed_in": "r²SCAN+U (U = 1 eV on V)", "starting_structure": "a calculated one from the Alexandria database"}, "values": {"band_gap_eV": 1.93, "gap_type": null, "least_direct_gap_eV": null, "sizes_of_the_largest_moments_within_atomic_spheres_μB": {"V": 0.8}}, "measured": ["The measured band gap is about 0.6 eV, at an unstated temperature, for the crystal whose published structure has space group P2_1/c (quoted by Huffman et al., arXiv:1307.6022, 2013).", "A measured gap includes the effects of vibrations and of spin–orbit coupling, which usually narrow it, and an optical one is lower again by the exciton's binding. Where the gap is indirect, a value that isn't said to be direct or indirect may be the lowest direct gap.", "Measured on VO2 (monoclinic M1, P21/c): band gap 0.7 eV (approximate, insulating phase below 68 C).", "Measured on VO2 (phase not stated): band gap 0.6 eV (insulating phase)."], "ground_state": {"method": "r²SCAN+U", "program": "dft", "energy_above_hull_meV_per_atom": 9, "band_gap_eV": 0.51, "magnetic_order": "ferromagnetic", "kind_of_order_is_decided_in_this_method": false}, "notes_on_the_results": {"notes": ["Whether the gap is direct is left open, since the calculated cell, of 12 atoms, is nearly 2 copies of a smaller one, whose bands it folds together.", "The remaining notes are on the crystal's structure and ground state.", "The crystal's relaxation began in space group Imma with 12 atoms in the primitive cell, and ended within 0.03 Å of the higher symmetry of space group P4_2/mnm.", "The crystal lies 9 meV per atom above another structure of this formula, one from our own calculations in space group P2_1/c.", "The magnetic order is undecided, since the lowest states are too close to rank with confidence.", "The gap depends on the order: in r²SCAN+U and on the same k-points, another state, with opposed spins and no net moment, has a gap that is 0.41 eV wider.", "A distortion to a lower symmetry strains the crystal by up to 0.3% and shifts atoms by up to 0.08 Å, which is averaged out in the structure that is given."]}, "run_times": {"this_property": ["HSE06 single point with band energies (12 atoms, 75 k-points, bands at 10 k-points, spin-polarised): 41 s on 16 vCPUs (AMD EPYC)."]}}